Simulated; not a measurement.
{"step": "BHN(C(CH3)(NCH3))(CH3)* → BN(C(CH3)(NCH3))(CH3)* + H*", "face": "Ru(0001)", "about": "Part of a network of reactions for the thermal atomic layer deposition of Ru on itself. The slab was cut from the crystal at rev-vdW-DF2's lattice (a = 2.711, c = 4.276 Å), and is 6.4 Å thick, with its lowest 50% of atoms held. In rev-vdW-DF2's tests of this slab with Cl, CO and an adatom, a finer k-mesh than the energies' moved an energy of adsorption by up to 0.01 eV (0.5%), a wider cell (where the site was the same) by 0.01 eV (0.6%), and more held layers by 0.07 eV (3.3%), where the percentages are of those energies' mean size.", "method": "Plane-wave PAW DFT in our DFT code. rev-vdW-DF2 made the structures and vibrations, from starts that learned potentials proposed, and r²SCAN+rVV10, optB88-vdW and RPBE are single points on those structures. optB88-vdW is close kin to rev-vdW-DF2, so their agreement shows little, and RPBE has no dispersion, so it binds large fragments too weakly. A star marks what is adsorbed. Each fragment is alone in its cell on a clean face, where a film that grows is crowded and rough. Energies are electronic, with no zero-point energy unless they say so. The slab is Ru64, with its lowest 32 atoms held, in a cell of 1.02 nm² by 25 Å, with a dipole correction. Its k-mesh is 2×2 shifted for structures and 3×3 shifted for energies, which are extrapolated from a Gaussian smearing of 0.2 eV. Each energy had a search for lower electronic states. rev-vdW-DF2's also tested for a magnet, and the other methods have spin only where it found one. Wavenumbers are with the slab held still, so by the reduced mass the stretch of a bond to one of its atoms is too low, by up to about half where that atom is much the lighter. Reactants and products are each at their lowest found, and apart, from runs that aren't among those timed here. Atoms count as bonded within 1.22 times the sum of their covalent radii plus 0.1 Å, and hollows of different stacking aren't told apart.", "search": "The learned potential PET-MAD began 18 scans and 40 guesses with the bonds half made, and refined the lowest, which it also tried at 24 other places. Another learned potential climbed from 32 copies of the lowest tops. DFT tried 3 of the lowest paths, and a lower one may exist. Moves between sites and conformers are taken to be faster than the step. One calculator jumped between all these structures, which is the likely cause of any warning on its trajectory's energy.", "known_errors": ["Against 15 barriers of small molecules on Ru, Rh, Ir and NiAl, derived from measurements (three are those of functionals that match molecular beams, one of them RPBE), the mean absolute error was 0.41 eV (46% of the mean size) in rev-vdW-DF2, 0.50 (55%) in r²SCAN+rVV10, 0.35 (39%) in optB88-vdW and 0.16 (18%) in RPBE. On average rev-vdW-DF2 put the 7 from the gas 0.56 eV (77%) too low, the 5 splittings on the surface 0.29 eV (31%) too low and the 3 recombinations 0.28 eV (22%) too high. In rev-vdW-DF2, 29 differences between them of over 0.2 eV (0.87 on average) were 58% off, and 86% had the right sign. So rev-vdW-DF2 missed our pass mark (0.2 eV and 25%, with differences under 50% off and 85% right in sign). RPBE met it. Trends between faces are barely tested. No measured case had a halogen, a precursor or a large ligand, or was on Mo or a silicide.", "A random 162 steps were searched again on PET-MAD alone, about three times as hard and from another seed. In rev-vdW-DF2 its top was over 0.1 eV lower (about 14% of a typical barrier) in 24, and that much higher in 11. Only 10 of the lower ones were converged saddles that lead to the products, and those were at most 0.5 eV lower.", "As a test of the program alone, VASP made r²SCAN+rVV10 single points on the same structures for 1099 steps of smaller fragments without spin. Its barriers differed from our DFT code's by a mean 0.004 eV (0.6% of their mean size), and by at most 0.03."], "outcome": "The top is a saddle that was converged on DFT's forces, with a negative curvature along its mode. DFT relaxations from its two sides gave the structures before and after it. Those could stop at 0.05 eV/Å, so either may be a shelf and no true minimum.", "top_above_the_reactants_eV": {"rev-vdW-DF2": 0.24, "r²SCAN+rVV10": 0.22, "optB88-vdW": 0.24, "RPBE": 0.23, "range": "0.02 eV, 9% of their mean size (0.02 eV without RPBE)"}, "reaction_energy_eV": {"rev-vdW-DF2": -0.01, "r²SCAN+rVV10": -0.06, "optB88-vdW": -0.07, "RPBE": -0.5, "range": "0.49 eV, 306% of their mean size (0.06 eV without RPBE)", "signs": "too near zero to tell"}, "rates": {"about": "By transition-state theory, at kT/h over the highest in free energy of the top and the two sides, with no tunnelling, diffusion or count of equivalent paths. Where two fragments meet, a constant is per site, and is to be multiplied by both coverages. The adsorbate's atoms vibrate harmonically on a rigid slab, with imaginary modes and those under 50 cm⁻¹ raised to that, which understates the entropy of what is loosely bound.", "°C": [200, 300, 400], "forward": {"rev-vdW-DF2_zero_point_change_to_the_top_eV": -0.08, "rev-vdW-DF2_prefactor_over_the_top_at_300_°C_per_s": "1.9e+13", "log10_rate_constant_per_s": {"rev-vdW-DF2": [11.5, 11.9, 12.2], "r²SCAN+rVV10": [11.7, 12.1, 12.3], "optB88-vdW": [11.5, 11.8, 12.1], "RPBE": [11.6, 12.0, 12.2], "range": [0.2, 0.3, 0.2], "range_without_RPBE": [0.2, 0.3, 0.2]}}, "backward": {"rev-vdW-DF2_zero_point_change_to_the_top_eV": -0.05, "rev-vdW-DF2_prefactor_over_the_top_at_300_°C_per_s": "9.1e+11", "log10_rate_constant_per_s": {"rev-vdW-DF2": [9.9, 10.3, 10.6], "r²SCAN+rVV10": [9.5, 10.0, 10.3], "optB88-vdW": [9.2, 9.7, 10.1], "RPBE": [4.7, 6.0, 6.9], "range": [5.2, 4.3, 3.7], "range_without_RPBE": [0.7, 0.6, 0.5]}}}, "in_rev-vdW-DF2": {"apart": {"BHN(C(CH3)(NCH3))(CH3)*": "B to 3 Ru; H to 1 Ru; N to 1 Ru; C to 1 Ru; N to 2 Ru", "BN(C(CH3)(NCH3))(CH3)*": "B to 3 Ru; N to 1 Ru", "H*": "H to 3 Ru"}, "along_the_path": {"before": {"eV_against_the_top_on_the_structures_mesh": -0.25, "parting_B1–H2_Å": 1.33, "bonded": "B to 3 Ru; H to 1 Ru; N to 1 Ru; C to 1 Ru; N to 2 Ru"}, "top": {"eV_against_the_top_on_the_structures_mesh": 0.0, "parting_B1–H2_Å": 2.03, "bonded": "B to 3 Ru; H to 1 Ru; N to 1 Ru; C to 1 Ru; N to 2 Ru"}, "after": {"eV_against_the_top_on_the_structures_mesh": -0.23, "parting_B1–H2_Å": 3.15, "bonded": "B to 3 Ru; H to 3 Ru; N to 1 Ru; C to 1 Ru; N to 2 Ru"}}, "at_the_top": {"bonds_to_the_slab_Å": {"B1–Ru(s)": [2.03, 2.09, 2.15], "H2–Ru(s)": [1.64], "N3–Ru(s)": [2.35], "C8–Ru(s)": [2.15], "N13–Ru(s)": [2.09, 2.15]}, "own_bonds_Å": {"B1–N3": 1.46, "N3–C4": 1.47, "N3–C8": 1.52, "C8–C9": 1.52, "C8–N13": 1.47, "N13–C14": 1.47}, "bader_charge_e": -0.47, "bader_charges_e": {"B1": 0.77, "N3": -1.35, "C4": 0.33, "C8": 0.41, "C9": 0.02, "N13": -0.95, "C14": 0.31}, "work_function_eV": {"clean": 5.3, "with_it": 4.13}, "d_band_centre_of_the_bonded_atoms_when_clean_eV": -1.46, "largest_move_of_a_slab_atom_Å": 0.16, "wavenumbers_cm-1": "376i 112 116 137 166 215 220 244 249 267 292 303 318 324 354 468 516 533 566 648 703 801 947 995 1017 1058 1075 1087 1090 1118 1147 1264 1342 1376 1396 1400 1416 1416 1429 1436 1444 1844 2886 2900 2930 2955 2973 2991 2998 3025 3033", "structure_Å": "B1 0.00 0.00 1.34; H2 -0.33 1.96 1.73; N3 -0.52 -1.09 2.17; C4 -1.44 -0.93 3.29; H5 -0.90 -0.94 4.25; H6 -1.96 0.04 3.18; H7 -2.20 -1.73 3.29; C8 0.29 -2.36 1.99; C9 0.10 -3.36 3.12; H10 -0.94 -3.72 3.16; H11 0.36 -2.93 4.11; H12 0.75 -4.22 2.94; N13 1.68 -1.99 1.71; C14 2.48 -1.55 2.87; H15 1.95 -0.74 3.41; H16 3.45 -1.16 2.52; H17 2.67 -2.39 3.55; Ru(s) -1.48 -0.86 0.04; Ru(s) 1.40 -0.82 0.01; Ru(s) -0.10 1.63 0.14; Ru(s) -0.13 -3.14 0.04; Ru(s) 2.57 -3.12 0.11"}}, "run_times": ["a search for a fragment's poses with the learned potential PET-MAD (81 atoms): 488 s on 16 vCPUs (AMD EPYC).", "a search for a step's saddles with the learned potential PET-MAD (81 atoms): 548 s on 16 vCPUs (AMD EPYC).", "rev-vdW-DF2 search for a saddle and its ends in our DFT code, with the learned potential PET-MAD choosing the steps (81 atoms): 836 s on 16 vCPUs (AMD EPYC).", "rev-vdW-DF2 relaxation of a slab in our DFT code (64 atoms): 29 s on 16 vCPUs (AMD EPYC).", "rev-vdW-DF2 single point on a slab in our DFT code, with a search for lower electronic states, 3 runs (64 to 81 atoms): 18 to 1,031 s each on 16 vCPUs (AMD EPYC, Intel Xeon).", "r²SCAN+rVV10 single point on a slab in our DFT code, with a search for lower electronic states, 2 runs (64 to 81 atoms): 115 to 159 s each on 16 vCPUs (AMD EPYC).", "optB88-vdW single point on a slab in our DFT code, with a search for lower electronic states, 2 runs (64 to 81 atoms): 35 to 58 s each on 16 vCPUs (AMD EPYC).", "RPBE single point on a slab in our DFT code, with a search for lower electronic states, 2 runs (64 to 81 atoms): 31 to 98 s each on 16 vCPUs (AMD EPYC).", "searches for saddles and their ends with a learned potential, and not DFT (81 atoms): 7 s on one shared H100.", "rev-vdW-DF2 force constants of an adsorbate by finite differences in our DFT code, 3 runs (81 atoms): 432 to 1,557 s each on 16 vCPUs (AMD EPYC, Intel Xeon)."]}